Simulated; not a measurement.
{"formula": "Ag2ZrTeO6", "space_group": "R-3", "property": "Seebeck coefficient against doping and temperature", "of": {"carriers": "holes"}, "method": {"name": "Boltzmann equation at a constant relaxation time, on HSE06's bands with spin–orbit coupling, as our own script fitted them to its levels and r²SCAN's", "program": "The DFT code and BoltzTraP2 26.3.1", "known_error": "In our only tests with gaps over 1 eV in r²SCAN, on three oxides and TiCoSb, whose gaps reach 2.2 eV, it fell short of all 14 measured coefficients, typically by a third."}, "notes": ["BoltzTraP2 interpolated the bands from 252 k-points that symmetry leaves distinct, and misses further points near the edges by about 1 meV.", "Each mass is that of one parabolic band with as many holes and the same conductivity or Seebeck coefficient.", "The values without an axis are for grains of all orientations side by side.", "While one sign of carrier conducts, the coefficient depends on how the relaxation time changes with energy, and not on its length. The second set of values has scattering in proportion to the density of states, which in doped crystals missed measurements by more, nearly always falling short, and sometimes had the wrong sign.", "Doping only moves the Fermi level in the static crystal's bands, which is crude at 10²¹ per cm³. Phonon drag and polarons are left out, and whether the crystal can be so doped or so heated isn't calculated.", "The remaining notes are on the crystal's structure and ground state.", "r²SCAN puts Cu's and Ag's filled d levels too high, so such a compound's gap is typically 0.8 to 1.5 eV too narrow, and can close."], "caution": "Some of these results are doubtful; see the notes after them.", "structure": {"cell": {"a": 5.553, "c": 13.817}, "sites": [["Ag", "6c", 0, 0, 0.2497], ["Zr", "3a", 0, 0, 0], ["Te", "3b", 0, 0, 0.5], ["O", "18f", 0.0159, 0.438, 0.2467]], "relaxed_in": "r²SCAN", "starting_structure": "a calculated one, made by putting other elements into a structure from the Materials Project or the Crystallography Open Database and relaxing it with the learned potential PET-OMat"}, "values": {"net_doping_per_cm3": [1e+18, 1e+19, 1e+20, 1e+21], "seebeck_coefficient_microvolt_per_K": {"300 K": [736, 537, 341, 157], "600 K": [826, 628, 430, 236], "900 K": [878, 680, 482, 285]}, "seebeck_coefficient_with_scattering_by_density_of_states_microvolt_per_K": {"300 K": [673, 475, 277, 87], "600 K": [765, 567, 369, 174], "900 K": [824, 626, 428, 232]}, "seebeck_coefficient_by_axis_microvolt_per_K": {"a": {"300 K": [731, 533, 336, 152], "600 K": [822, 624, 426, 231], "900 K": [872, 674, 475, 279]}, "c": {"300 K": [756, 558, 361, 178], "600 K": [844, 646, 448, 253], "900 K": [899, 701, 503, 307]}}, "conductivity_over_relaxation_time_1e18_per_ohm_m_s": {"300 K": [0.0088, 0.088, 0.86, 7.2], "600 K": [0.0045, 0.045, 0.45, 4.1], "900 K": [0.0029, 0.029, 0.29, 2.8]}, "conductivity_over_relaxation_time_by_axis_1e18_per_ohm_m_s": {"a": {"300 K": [0.011, 0.11, 1.1, 8.8], "600 K": [0.0054, 0.054, 0.53, 4.8], "900 K": [0.0034, 0.034, 0.34, 3.2]}, "c": {"300 K": [0.0046, 0.046, 0.46, 4.1], "600 K": [0.0027, 0.027, 0.27, 2.6], "900 K": [0.002, 0.02, 0.2, 1.9]}}, "fermi_level_below_the_valence_band_top_eV": {"300 K": [-0.17, -0.11, -0.05, 0.02], "600 K": [-0.4, -0.28, -0.16, -0.04], "900 K": [-0.66, -0.48, -0.3, -0.12]}, "conductivity_mass_in_electron_masses": {"300 K": [3.2, 3.2, 3.3, 3.9], "600 K": [6.3, 6.3, 6.3, 6.9], "900 K": [9.6, 9.6, 9.6, 10]}, "seebeck_mass_in_electron_masses": {"300 K": [6.5, 6.5, 6.5, 6.5], "600 K": [6.6, 6.6, 6.6, 6.5], "900 K": [6.5, 6.6, 6.5, 6.5]}, "highest_power_factor_over_relaxation_time_1e10_W_per_m_K2_s": {"300 K": 18, "600 K": 23, "900 K": 23}, "doping_at_that_power_factor_per_cm3": {"300 K": 8e+20, "600 K": 1e+21, "900 K": 1e+21}, "seebeck_coefficient_at_that_power_factor_microvolt_per_K": {"300 K": 174, "600 K": 236, "900 K": 285}, "gap_of_these_bands_eV": 3.41}, "ground_state": {"method": "r²SCAN", "program": "dft", "energy_above_hull_meV_per_atom": 2, "magnetic_order": "none"}, "notes_on_the_results": {"notes": ["The bands are r²SCAN's, corrected by a fit to HSE06's own levels at 48 k-points. Near the edges the fit misses a point that is left out of it by about 1 meV, on average.", "The bands have a gap of 3.41 eV, against a gap of 2.24 eV in r²SCAN with spin–orbit coupling.", "Within 0.3 eV of their top, the valence bands have maxima at the zone-boundary point k = (0.5, 0, 0.5) (3 valleys), at Γ (one valley, 0.07 eV lower), at the zone-boundary point k = (0, 0.5, 1) (3 valleys, 0.16 eV lower), at Γ (one valley, 0.16 eV lower) and further off at other points. Here k is in the reciprocal axes of the conventional cell. Valleys with a barrier of under 15 meV between them count as one.", "The highest power factor is sought among the dopings of 10¹⁷ to 10²¹ per cm³ that give the coefficient the carriers' own sign, and leave the Fermi level within 0.5 eV of the gap. At 600 and 900 K it is still rising at one of those limits."]}, "run_times": {"this_property": ["r²SCAN+SOC single point with band energies, 4 runs (10 atoms, 4×4×4 k-mesh): from 8 s (bands at 28 k-points) to 16 s (bands at 102 k-points) on 16 vCPUs (AMD EPYC), summing to 52 s.", "r²SCAN+SOC single point with band energies (10 atoms, 4×4×4 k-mesh, bands at 6 k-points): 10 s on 4 vCPUs (AMD EPYC).", "Gaussian-process model of a hybrid's correction to the bands, 3 runs: 2 to 3 s each on 4 vCPUs (AMD EPYC), summing to 7 s.", "HSE06+SOC single point with band energies, 2 runs (10 atoms, 3×3×3 k-mesh, light settings): 62 s (bands at 19 k-points) and 70 s (bands at 23 k-points) on 16 vCPUs (AMD EPYC).", "BoltzTraP2, band interpolation and Boltzmann transport (10 atoms, 9 bands, 252 irreducible k-points): 9 s on 4 vCPUs (AMD EPYC).", "BoltzTraP2, band interpolation and search for valleys (10 atoms, 9 bands, 252 irreducible k-points): 4 s on 4 vCPUs (AMD EPYC).", "Together these used 51 vCPU-minutes."]}}